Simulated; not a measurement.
{"formula": "Ge4Se3S", "space_group": "P-1", "property": "dielectric response", "method": {"name": "r²SCAN perturbation theory for the field, and r²SCAN+rVV10 finite displacements for the vibrations, at 0 K", "program": "dft", "known_error": "In our tests against measurements, in r²SCAN, electronic permittivities of main-group and closed-shell compounds were typically 4% too high (65 crystals), and static ones under 20 were 4% off (85, mostly measured at room temperature)."}, "notes": ["In our tests on crystals that have gaps under 1.5 eV and no Pb or Bi, the electronic permittivity was up to 40% off.", "The indices and the reflectance, at normal incidence, hold well below the gap and above the vibrations, and the polarisability is by Clausius and Mossotti's relation. A single permittivity is a mean over directions, and the single index and the reflectance follow from the mean electronic permittivity. The principal indices are listed lowest first, and the birefringence is their spread.", "Tensors have x along a and y in the plane of a and b, and a Born tensor is that of the atom at its site's listed position, with a row for each direction of the field. An element's sites are numbered in the structure's order.", "The listed frequencies are harmonic, at Γ and transverse, with each degenerate set given once. Stability away from Γ wasn't calculated.", "The remaining notes are on the crystal's structure and ground state.", "The gap in r²SCAN+rVV10 is typically 20 to 30% too narrow, by our tests."], "caution": "Some of these results are doubtful; see the notes after them.", "values": {"static_permittivity": 19.0, "electronic_permittivity": 12.3, "ionic_permittivity": 6.77, "refractive_index": 3.5, "principal_refractive_indices": [3.43, 3.474, 3.597], "birefringence": 0.168, "reflectance_below_the_gap": 0.309, "electronic_polarisability_Å3_per_formula_unit": 34.7, "static_permittivity_tensor": [[19.5, 2.2, -0.2], [2.2, 20.3, 0.1], [-0.2, 0.1, 17.2]], "electronic_permittivity_tensor": [[12.4, 0.4, -0.1], [0.4, 12.6, 0], [-0.1, 0, 11.8]], "born_charges_e": [{"site": "Ge1", "mean": 2.6, "tensor": [[2.6, 0.24, 0.61], [0.23, 2.7, -0.47], [-0.07, 0.02, 2.5]]}, {"site": "Ge2", "mean": 2.71, "tensor": [[2.83, 0.38, -0.65], [0.36, 2.54, 0.58], [0.03, -0.06, 2.77]]}, {"site": "Ge3", "mean": 2.54, "tensor": [[2.37, 0.3, -0.64], [0.32, 2.93, 0.48], [0.01, -0.02, 2.33]]}, {"site": "Ge4", "mean": 2.67, "tensor": [[2.79, 0.15, 0.57], [0.16, 2.84, -0.52], [-0.05, 0.08, 2.38]]}, {"site": "Se1", "mean": -2.57, "tensor": [[-2.61, -0.17, 0.77], [-0.19, -2.73, -0.59], [0.56, -0.47, -2.38]]}, {"site": "Se2", "mean": -2.61, "tensor": [[-2.65, -0.19, 0.73], [-0.17, -2.67, -0.65], [0.55, -0.47, -2.5]]}, {"site": "Se3", "mean": -2.69, "tensor": [[-2.75, -0.29, -0.69], [-0.29, -2.82, 0.55], [-0.48, 0.37, -2.5]]}, {"site": "S", "mean": -2.66, "tensor": [[-2.58, -0.42, -0.7], [-0.41, -2.8, 0.62], [-0.57, 0.54, -2.6]]}], "infrared_active_frequencies_cm-1": [66, 68, 70, 76, 82, 90, 96, 121, 127, 165, 171, 178, 182, 185, 187, 191, 195, 210, 244, 253, 270], "permittivity_that_each_adds": [0.02, 0.0, 0.01, 0.07, 0.02, 0.28, 0.26, 0.02, 0.01, 1.92, 0.63, 0.08, 0.32, 0.04, 0.58, 0.23, 0.41, 0.7, 0.43, 0.17, 0.6], "other_optical_frequencies_cm-1": [36, 38, 60, 67, 68, 71, 77, 84, 92, 110, 120, 128, 167, 173, 177, 185, 186, 190, 194, 204, 219, 246, 258, 291], "highest_polar_longitudinal_frequency_cm-1": 294}, "structure": {"cell": {"a": 5.877, "b": 5.877, "c": 11.481, "alpha": 101.78, "beta": 102.24, "gamma": 100.62}, "sites": [["Ge", "2i", 0.1279, 0.2457, 0.1247], ["Ge", "2i", 0.2415, 0.6162, 0.6207], ["Ge", "2i", 0.244, 0.8698, 0.3799], ["Ge", "2i", 0.3624, 0.255, 0.8678], ["Se", "2i", 0.2074, 0.6968, 0.1511], ["Se", "2i", 0.2975, 0.8065, 0.8499], ["Se", "2i", 0.3034, 0.2988, 0.3547], ["S", "2i", 0.1889, 0.2113, 0.6501]], "relaxed_in": "r²SCAN+rVV10", "starting_structure": "an ordered model of a disordered alloy, made by putting other elements into a structure from the Materials Project or the Crystallography Open Database and relaxing it with the learned potential PET-OMat"}, "ground_state": {"method": "r²SCAN+rVV10", "program": "dft", "energy_above_hull_meV_per_atom": 31, "magnetic_order": "none"}, "notes_on_the_results": {"notes": ["Light that passes straight through the layers has indices of 3.471 and 3.597, which differ by 0.126. The least direct gap is only 1.11 eV in r²SCAN, whose gaps are usually too narrow, so the electronic permittivity and the figures that follow from it may be too large. In our tests r²SCAN's ε∞ was 7% above measurement in GaAs, but 29% in Cu₂O, whose band edge has d states.", "For a field straight across the layers the static permittivity is 17.2. Of the 6.77 that the ions add to the mean permittivity, 1.92 comes from the vibration at 165 cm⁻¹ (kinetic energy 52% Se and 47% Ge), 0.70 from that at 210 cm⁻¹ (50% Ge and 48% Se) and 0.63 from that at 171 cm⁻¹ (56% Se and 44% Ge). The lowest vibration that adds 0.1 or more is at 90 cm⁻¹ (58% Ge and 33% Se), and adds 0.28. The polar vibrations' mean frequency, weighted by what each adds and taken over inverse squares, is 164 cm⁻¹.", "The lowest optical vibration's kinetic energy is 53% Ge and 42% Se, and the highest one's 69% S and 26% Ge.", "The structure's symmetry forbids piezoelectricity."]}, "run_times": {"this_property": ["r²SCAN+rVV10 finite-difference Γ-point phonons with their ground state (16 atoms, 84 k-points): 9.6 min on 16 vCPUs (AMD EPYC).", "r²SCAN DFPT permittivity and Born charges with their ground state (16 atoms, 84 k-points, 216-point k-mesh for the density and further k-points of its own for the field's response): 14 s on one H100 GPU.", "Together these used 2.6 vCPU-hours and 14 s of an H100."]}}